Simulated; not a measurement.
{"formula": "FeVO4·H2O", "space_group": "P-1", "property": "electric field gradients and quadrupole couplings", "method": {"name": "r²SCAN+U (U = 2.5 eV on Fe and 1 eV on V)", "program": "dft", "known_error": "In our tests on 74 crystals, none a known magnet or with a U, 83 quadrupole couplings lay typically 10% from the measured ones, but small ones can be far off, and in four salts with nearly degenerate d orbitals Fe's Mössbauer splittings were mostly 1.6 to 3 times too large."}, "notes": ["The gradients are for atoms at rest. Vzz is the tensor's principal value of largest size. A coupling is the size of eQVzz/h, for the isotope's tabulated quadrupole moment Q (Stone, IAEA, INDC(NDS)-0833, 2021). A site's number counts its element's sites in the structure's order.", "The gradients are those of the magnetic state, whose order, uneven filling of the orbitals or slight distortion can give a site a gradient or an asymmetry that the structure's symmetry forbids. Where it makes a site's atoms differ, the largest is given. An NQR line leaves out the hyperfine field of that order, which would split it.", "Our tests had no ²H. Where water or a CH₃, NH₃ or NH₄ group turns, a measured coupling is an average, and can be far smaller.", "The remaining notes are on the crystal's structure and ground state.", "In our tests on oxides, the gap in r²SCAN with a U missed measured ones by 0.5 eV on average, and was about as often too wide as too narrow.", "r²SCAN+U can choose the wrong magnetic order, or give one to a crystal that really has none."], "caution": "Some of these results are doubtful; see the notes after them.", "structure": {"cell": {"a": 5.478, "b": 5.654, "c": 6.654, "alpha": 100.65, "beta": 95.08, "gamma": 107.22}, "sites": [["Fe", "2i", 0.1354, 0.2206, 0.2006], ["V", "2i", 0.2407, 0.3772, 0.7454], ["O", "2i", 0.1192, 0.2631, 0.4956], ["O", "2i", 0.1237, 0.1365, 0.8811], ["O", "2i", 0.1456, 0.6334, 0.8353], ["O", "2i", 0.4095, 0.0344, 0.237], ["O", "2i", 0.4276, 0.5294, 0.2221], ["H", "2i", 0.3709, 0.8507, 0.2063], ["H", "2i", 0.4206, 0.8892, 0.8003]], "relaxed_in": "r²SCAN+U (U = 2.5 eV on Fe and 1 eV on V)", "starting_structure": "a measured one from the Crystallography Open Database"}, "values": {"sites": {"Fe": {"Vzz_1e21_V_per_m2": 1.41, "asymmetry": 0.43}, "V": {"Vzz_1e21_V_per_m2": 0.85, "asymmetry": 0.47, "Vzz_axis": "at 87° to its shortest bond (to O)", "isotope": "51V", "quadrupole_coupling_size_MHz": 1.06, "highest_NQR_line_MHz": 0.223}, "O1": {"Vzz_1e21_V_per_m2": 3.51, "asymmetry": 0.57, "isotope": "17O", "quadrupole_coupling_size_MHz": 2.17, "highest_NQR_line_MHz": 0.617}, "O2": {"Vzz_1e21_V_per_m2": -3.78, "asymmetry": 0.59, "isotope": "17O", "quadrupole_coupling_size_MHz": 2.34, "highest_NQR_line_MHz": 0.661}, "O3": {"Vzz_1e21_V_per_m2": 3.56, "asymmetry": 0.86, "isotope": "17O", "quadrupole_coupling_size_MHz": 2.21, "highest_NQR_line_MHz": 0.597}, "O4": {"Vzz_1e21_V_per_m2": -14.8, "asymmetry": 0.63, "isotope": "17O", "quadrupole_coupling_size_MHz": 9.14, "highest_NQR_line_MHz": 2.57}, "O5": {"Vzz_1e21_V_per_m2": 3.75, "asymmetry": 0.83, "isotope": "17O", "quadrupole_coupling_size_MHz": 2.32, "highest_NQR_line_MHz": 0.631}, "H1": {"Vzz_1e21_V_per_m2": 3.7, "asymmetry": 0.15, "isotope": "2H", "quadrupole_coupling_size_MHz": 0.256, "highest_NQR_line_MHz": 0.202}, "H2": {"Vzz_1e21_V_per_m2": 3.51, "asymmetry": 0.15, "isotope": "2H", "quadrupole_coupling_size_MHz": 0.243, "highest_NQR_line_MHz": 0.191}}}, "ground_state": {"method": "r²SCAN+U", "program": "dft", "energy_above_hull_meV_per_atom": 0, "magnetic_order": "antiferromagnetic"}, "notes_on_the_results": {"notes": ["By Löwdin's projections, V's d orbitals hold 3.22 electrons, and dxy + dx²−y² − (dxz + dyz)/2 − dz² is +0.06, with z along the axis of Vzz. These counts move charge from anions to cations, so they compare only between sites with like neighbours, and to about 0.03 electron. A positive imbalance makes Vzz more positive, but uneven p orbitals, which aren't counted, often outweigh it.", "Where the asymmetry is near 1, Vzz's sign and axis say little."]}, "run_times": {"this_property": ["r²SCAN+U single point with electric field gradients (36 atoms, 108 k-points, spin-polarised): 60 s on 16 vCPUs (AMD EPYC).", "r²SCAN+U single point (36 atoms, 108 k-points, spin-polarised): 93 s on 16 vCPUs (AMD EPYC).", "Together these used 41 vCPU-minutes."]}}